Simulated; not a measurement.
{"series": "the reactions of one O vacancy (at O216, a vacancy of O) in a stack of amorphous Al₂O₃ on amorphous In₃GaZn₂O₈, by the reagent", "what_changes": "the reagent", "about": "These values are gathered from the members' own records, and the series may have further members that aren't given here. A pair of members is compared in the methods that have both. The methods disagree on it if two put it in opposite orders, each by more than any stated margin, and it's otherwise too close to tell if one is within that margin. Signs are counted likewise. A percentage is null where the mean size is within the margin. Agreement between methods doesn't show that they're right.", "quantities": [{"quantity": "the barrier from the start, in eV", "methods_and_checks": [{"for": ["H that leaves", "a proton that strips its H"], "about": "Plane-wave PAW DFT, with waves that fade out about a cutoff of 510 eV and end at 561, the one k-point (¼, ¼, ¼) and 0.01 eV of Gaussian smearing. A learned potential proposed each route, and r²SCAN and HSE06 each relaxed its ends and its elastic band, unless a member's note says otherwise. The other hybrids are single points on HSE06's path, and the other functionals on r²SCAN's. Each member has its own lowest route, so the partner atoms can differ, as well as what the series changes. A route has a start and an end. Each is this route's own local minimum, with the reactants or the products side by side, and their lowest form can lie well under it. Against 10 measured activation energies of H₂'s reaction with dangling bonds and of the H's loss, with zero-point terms, HSE06 was 0.35 eV off on average (16% of their size). That missed our marks, but beat predicting no change between like cases. The others' mean misses were: HISS 0.36 eV (17%), r²SCAN 0.39 eV (18%). At the Si and Ge of a channel, its barriers counted from H₂ in the gas were on average 0.33 eV too low (21%), and its energies to free an H atom 0.48 eV too high (18%). Some of the measured barriers count from H₂ dissolved in the oxide, which could move that first error by 0.1 eV (6%) either way. Those are all in Si, SiGe, SiC or SiO₂, and no other material's, passivant's or step's energy was checked."}, {"for": ["H₂"], "about": "Plane-wave PAW DFT, with waves that fade out about a cutoff of 510 eV and end at 561, the one k-point (¼, ¼, ¼) and 0.01 eV of Gaussian smearing. A learned potential proposed each route, and r²SCAN and HSE06 each relaxed its ends and its elastic band, unless a member's note says otherwise. The other hybrids are single points on HSE06's path, and the other functionals on r²SCAN's. Each member has its own lowest route, so the partner atoms can differ, as well as what the series changes. A route has a start and an end. Each is this route's own local minimum, with the reactants or the products side by side, and their lowest form can lie well under it. A site alone was relaxed once from the clean stack's structure, with no search for lower forms. Against 10 measured activation energies of H₂'s reaction with dangling bonds and of the H's loss, with zero-point terms, HSE06 was 0.35 eV off on average (16% of their size). That missed our marks, but beat predicting no change between like cases. The others' mean misses were: HISS 0.36 eV (17%), r²SCAN 0.39 eV (18%). At the Si and Ge of a channel, its barriers counted from H₂ in the gas were on average 0.33 eV too low (21%), and its energies to free an H atom 0.48 eV too high (18%). Some of the measured barriers count from H₂ dissolved in the oxide, which could move that first error by 0.1 eV (6%) either way. Those are all in Si, SiGe, SiC or SiO₂, and no other material's, passivant's or step's energy was checked."}], "members": [{"member": "H that leaves", "note": "The step is H in the O vacancy → the vacancy + H on a nearby anion, in a cell of charge +1. The two paths differ in whether In31–O218 changes, so some of the functionals' spread may come from that.", "HSE06": 1.71, "HISS": 1.91, "r²SCAN": 1.75}, {"member": "H₂", "note": "The step is the O vacancy + H₂ → 2 H on its cations.", "HSE06": 0.83, "HISS": 0.97, "r²SCAN": 0.74, "r²SCAN+rVV10": 0.73, "RPBE": 0.68}, {"member": "a proton that strips its H", "note": "The step is H in the O vacancy + H on a nearby anion → the vacancy + H₂, in a cell of charge +2. The two paths differ in whether In31–O218, Zn59–O138, Ga11–H271 and Ga18–O129 change, so some of the functionals' spread may come from that.", "HSE06": 1.14, "HISS": 1.27, "r²SCAN": 1.03}], "agreement": {"margin": 0.05, "all methods": {"on_each_member's_sign": {"agree": 3, "disagree": 0}, "on_each_pair's_order": {"agree": 3, "disagree": 0}}, "HISS against HSE06": {"on_each_member's_sign": {"agree": 3, "disagree": 0}, "on_each_pair's_order": {"agree": 3, "disagree": 0}, "mean_difference": 0.157, "mean_absolute_difference_as_percent_of_the_mean_size": 12.8, "mean_absolute_difference_in_changes_between_members_as_percent_of_their_mean_size": 8.0}, "r²SCAN against HSE06": {"on_each_member's_sign": {"agree": 3, "disagree": 0}, "on_each_pair's_order": {"agree": 3, "disagree": 0}, "mean_difference": -0.0533, "mean_absolute_difference_as_percent_of_the_mean_size": 6.5, "mean_absolute_difference_in_changes_between_members_as_percent_of_their_mean_size": 17.0}}}, {"quantity": "the reverse barrier, in eV", "methods_and_checks": [{"for": ["H that leaves", "a proton that strips its H"], "about": "Plane-wave PAW DFT, with waves that fade out about a cutoff of 510 eV and end at 561, the one k-point (¼, ¼, ¼) and 0.01 eV of Gaussian smearing. A learned potential proposed each route, and r²SCAN and HSE06 each relaxed its ends and its elastic band, unless a member's note says otherwise. The other hybrids are single points on HSE06's path, and the other functionals on r²SCAN's. Each member has its own lowest route, so the partner atoms can differ, as well as what the series changes. A route has a start and an end. Each is this route's own local minimum, with the reactants or the products side by side, and their lowest form can lie well under it. Against 10 measured activation energies of H₂'s reaction with dangling bonds and of the H's loss, with zero-point terms, HSE06 was 0.35 eV off on average (16% of their size). That missed our marks, but beat predicting no change between like cases. The others' mean misses were: HISS 0.36 eV (17%), r²SCAN 0.39 eV (18%). At the Si and Ge of a channel, its barriers counted from H₂ in the gas were on average 0.33 eV too low (21%), and its energies to free an H atom 0.48 eV too high (18%). Some of the measured barriers count from H₂ dissolved in the oxide, which could move that first error by 0.1 eV (6%) either way. Those are all in Si, SiGe, SiC or SiO₂, and no other material's, passivant's or step's energy was checked."}, {"for": ["H₂"], "about": "Plane-wave PAW DFT, with waves that fade out about a cutoff of 510 eV and end at 561, the one k-point (¼, ¼, ¼) and 0.01 eV of Gaussian smearing. A learned potential proposed each route, and r²SCAN and HSE06 each relaxed its ends and its elastic band, unless a member's note says otherwise. The other hybrids are single points on HSE06's path, and the other functionals on r²SCAN's. Each member has its own lowest route, so the partner atoms can differ, as well as what the series changes. A route has a start and an end. Each is this route's own local minimum, with the reactants or the products side by side, and their lowest form can lie well under it. A site alone was relaxed once from the clean stack's structure, with no search for lower forms. Against 10 measured activation energies of H₂'s reaction with dangling bonds and of the H's loss, with zero-point terms, HSE06 was 0.35 eV off on average (16% of their size). That missed our marks, but beat predicting no change between like cases. The others' mean misses were: HISS 0.36 eV (17%), r²SCAN 0.39 eV (18%). At the Si and Ge of a channel, its barriers counted from H₂ in the gas were on average 0.33 eV too low (21%), and its energies to free an H atom 0.48 eV too high (18%). Some of the measured barriers count from H₂ dissolved in the oxide, which could move that first error by 0.1 eV (6%) either way. Those are all in Si, SiGe, SiC or SiO₂, and no other material's, passivant's or step's energy was checked."}], "members": [{"member": "H that leaves", "note": "The step is H in the O vacancy → the vacancy + H on a nearby anion, in a cell of charge +1. The two paths differ in whether In31–O218 changes, so some of the functionals' spread may come from that.", "HSE06": 1.61, "HISS": 1.79, "r²SCAN": 1.51}, {"member": "H₂", "note": "The step is the O vacancy + H₂ → 2 H on its cations.", "HSE06": 1.39, "HISS": 1.66, "r²SCAN": 1.29, "r²SCAN+rVV10": 1.26, "RPBE": 0.97}, {"member": "a proton that strips its H", "note": "The step is H in the O vacancy + H on a nearby anion → the vacancy + H₂, in a cell of charge +2. The two paths differ in whether In31–O218, Zn59–O138, Ga11–H271 and Ga18–O129 change, so some of the functionals' spread may come from that.", "HSE06": 0.56, "HISS": 0.6, "r²SCAN": 0.58}], "agreement": {"margin": 0.05, "all methods": {"on_each_member's_sign": {"agree": 3, "disagree": 0}, "on_each_pair's_order": {"agree": 3, "disagree": 0}}, "HISS against HSE06": {"on_each_member's_sign": {"agree": 3, "disagree": 0}, "on_each_pair's_order": {"agree": 3, "disagree": 0}, "mean_difference": 0.163, "mean_absolute_difference_as_percent_of_the_mean_size": 13.8, "mean_absolute_difference_in_changes_between_members_as_percent_of_their_mean_size": 21.9}, "r²SCAN against HSE06": {"on_each_member's_sign": {"agree": 3, "disagree": 0}, "on_each_pair's_order": {"agree": 3, "disagree": 0}, "mean_difference": -0.06, "mean_absolute_difference_as_percent_of_the_mean_size": 6.2, "mean_absolute_difference_in_changes_between_members_as_percent_of_their_mean_size": 11.4}}}, {"quantity": "the reaction energy, in eV", "methods_and_checks": [{"for": ["H that leaves", "a proton that strips its H"], "about": "Plane-wave PAW DFT, with waves that fade out about a cutoff of 510 eV and end at 561, the one k-point (¼, ¼, ¼) and 0.01 eV of Gaussian smearing. A learned potential proposed each route, and r²SCAN and HSE06 each relaxed its ends and its elastic band, unless a member's note says otherwise. The other hybrids are single points on HSE06's path, and the other functionals on r²SCAN's. Each member has its own lowest route, so the partner atoms can differ, as well as what the series changes. A route has a start and an end. Each is this route's own local minimum, with the reactants or the products side by side, and their lowest form can lie well under it. Against 10 measured activation energies of H₂'s reaction with dangling bonds and of the H's loss, with zero-point terms, HSE06 was 0.35 eV off on average (16% of their size). That missed our marks, but beat predicting no change between like cases. The others' mean misses were: HISS 0.36 eV (17%), r²SCAN 0.39 eV (18%). At the Si and Ge of a channel, its barriers counted from H₂ in the gas were on average 0.33 eV too low (21%), and its energies to free an H atom 0.48 eV too high (18%). Some of the measured barriers count from H₂ dissolved in the oxide, which could move that first error by 0.1 eV (6%) either way. Those are all in Si, SiGe, SiC or SiO₂, and no other material's, passivant's or step's energy was checked."}, {"for": ["H₂"], "about": "Plane-wave PAW DFT, with waves that fade out about a cutoff of 510 eV and end at 561, the one k-point (¼, ¼, ¼) and 0.01 eV of Gaussian smearing. A learned potential proposed each route, and r²SCAN and HSE06 each relaxed its ends and its elastic band, unless a member's note says otherwise. The other hybrids are single points on HSE06's path, and the other functionals on r²SCAN's. Each member has its own lowest route, so the partner atoms can differ, as well as what the series changes. A route has a start and an end. Each is this route's own local minimum, with the reactants or the products side by side, and their lowest form can lie well under it. A site alone was relaxed once from the clean stack's structure, with no search for lower forms. Against 10 measured activation energies of H₂'s reaction with dangling bonds and of the H's loss, with zero-point terms, HSE06 was 0.35 eV off on average (16% of their size). That missed our marks, but beat predicting no change between like cases. The others' mean misses were: HISS 0.36 eV (17%), r²SCAN 0.39 eV (18%). At the Si and Ge of a channel, its barriers counted from H₂ in the gas were on average 0.33 eV too low (21%), and its energies to free an H atom 0.48 eV too high (18%). Some of the measured barriers count from H₂ dissolved in the oxide, which could move that first error by 0.1 eV (6%) either way. Those are all in Si, SiGe, SiC or SiO₂, and no other material's, passivant's or step's energy was checked."}], "members": [{"member": "H that leaves", "note": "The step is H in the O vacancy → the vacancy + H on a nearby anion, in a cell of charge +1. The two paths differ in whether In31–O218 changes, so some of the functionals' spread may come from that.", "HSE06": 0.1, "HISS": 0.11, "r²SCAN": 0.25}, {"member": "H₂", "note": "The step is the O vacancy + H₂ → 2 H on its cations.", "HSE06": -0.55, "HISS": -0.69, "r²SCAN": -0.54, "r²SCAN+rVV10": -0.53, "RPBE": -0.29}, {"member": "a proton that strips its H", "note": "The step is H in the O vacancy + H on a nearby anion → the vacancy + H₂, in a cell of charge +2. The two paths differ in whether In31–O218, Zn59–O138, Ga11–H271 and Ga18–O129 change, so some of the functionals' spread may come from that.", "HSE06": 0.59, "HISS": 0.67, "r²SCAN": 0.45}], "agreement": {"margin": 0.05, "all methods": {"on_each_member's_sign": {"agree": 3, "disagree": 0}, "on_each_pair's_order": {"agree": 3, "disagree": 0}}, "HISS against HSE06": {"on_each_member's_sign": {"agree": 3, "disagree": 0}, "on_each_pair's_order": {"agree": 3, "disagree": 0}, "mean_difference": -0.0167, "mean_absolute_difference_as_percent_of_the_mean_size": 18.5, "mean_absolute_difference_in_changes_between_members_as_percent_of_their_mean_size": 19.3}, "r²SCAN against HSE06": {"on_each_member's_sign": {"agree": 3, "disagree": 0}, "on_each_pair's_order": {"agree": 3, "disagree": 0}, "mean_difference": 0.00667, "mean_absolute_difference_as_percent_of_the_mean_size": 24.2, "mean_absolute_difference_in_changes_between_members_as_percent_of_their_mean_size": 25.4}}}]}